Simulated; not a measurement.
{"formula": "MgMn2(PO4)2", "space_group": "Amm2", "property": "refractive index and optical absorption", "method": {"name": "r²SCAN+U by independent particles, moved to HSE06's gap, without excitons, local fields, phonons or spin–orbit coupling", "program": "dft", "known_error": "We have no test on magnets, and in our tests on 54 other crystals with direct gaps over 1.2 eV, it missed the refractive index measured below the gap by 3% on average."}, "notes": ["In a magnet one shift for all transitions is crude, and those within an ion's own shell, which colour many such crystals, are missing.", "The onsets share the error of HSE06's gap. We have no test on such salts of divalent manganese, and in our tests on ten ionic halides without moments, to which it gave 4 to 6 eV, HSE06 was 1.1 to 2.6 eV narrower than the measured band gap.", "The remaining notes are on the crystal's structure and ground state.", "In our tests on oxides of divalent Mn or Ni, the gap in r²SCAN with a U was mostly too narrow, by up to 1.8 eV.", "r²SCAN+U can choose the wrong magnetic order, or give one to a crystal that really has none."], "structure": {"cell": {"a": 6.361, "b": 5.572, "c": 8.35}, "sites": [["Mg", "2a", 0, 0, 0], ["Mn", "4c", 0.268, 0, 0.3364], ["P", "2a", 0, 0, 0.6782], ["P", "2b", 0.5, 0, 0.9716], ["O", "4c", 0.1957, 0, 0.5775], ["O", "4c", 0.2977, 0, 0.0763], ["O", "4d", 0, 0.2204, 0.7988], ["O", "4e", 0.5, 0.227, 0.8671]], "relaxed_in": "r²SCAN+U (U = 1.7 eV on Mn)", "starting_structure": "a calculated one from the Materials Project"}, "values": {"refractive_index_at_long_wavelengths": 1.7, "electronic_permittivity": 2.88, "refractive_index_at_589_nm": 1.71, "refractive_index_at_589_nm_by_polarisation": {"along a": 1.71, "along b": 1.71, "along c": 1.72}, "birefringence_at_long_wavelengths": 0.008, "birefringence_at_589_nm": 0.007, "abbe_number": 60, "onset_of_direct_absorption_at_1_per_μm_eV": 5.72, "onset_above_band_gap_eV": 1.01, "onset_of_direct_absorption_at_10_per_μm_eV": 7.23, "direct_absorption_at_589_nm_per_μm": 0, "efficiency_of_an_ideal_solar_cell_0.5_μm_thick_by_direct_absorption_percent": 0.0}, "ground_state": {"method": "r²SCAN+U", "program": "dft", "energy_above_hull_meV_per_atom": 80, "magnetic_order": "antiferromagnetic"}, "notes_on_the_results": {"notes": ["Every transition is moved up by 0.97 eV, which makes the least direct gap 4.88 eV, as in HSE06. The band gap in HSE06 is 4.71 eV, and without phonons nothing is absorbed between the two.", "The transition across r²SCAN+U's least direct gap, at Γ, is forbidden or nearly so: its Kane energy 2|p|²/m is under 0.01 eV. The first transition at that point whose mean Kane energy is 1 eV or more lies 2.73 eV higher.", "Direct absorption that is under 1 per μm, but can still matter in a thick piece, begins at the least direct gap of 4.88 eV.", "Some polarisation reaches 1 per μm at 5.55 eV, and at 5.99 eV all of them do, a spread of 0.44 eV. By axis, it is first reached at 5.99 eV along a, 5.55 eV along b and 5.75 eV along c.", "Up to 12 eV, the mean ε₂, smoothed by 0.1 eV, has a peak of 3.1 at 10.3 eV.", "The remaining notes are on the crystal's structure and ground state.", "Another structure of this formula, one from the Materials Project in space group P-1, lies 47 meV per atom below the crystal."]}, "run_times": {"this_property": ["HSE06 single point with band energies (13 atoms, 45 k-points, bands at 6 k-points, spin-polarised): 43 s on 16 vCPUs (Intel Xeon).", "r²SCAN+U single point with independent-particle optics (13 atoms, 288 k-points, 144-point k-mesh for the optics, 94 bands, k·p interpolation between the k-points, spin-polarised): 56 s on 16 vCPUs (Intel Xeon).", "r²SCAN+U single point with independent-particle optics (13 atoms, 288 k-points, 1 k-point for the optics, 32 empty bands, spin-polarised): 68 s on 16 vCPUs (Intel Xeon).", "Together these used 45 vCPU-minutes."]}}